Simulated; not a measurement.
{"formula": "Cs3NaAg2P2", "space_group": "Pm", "property": "relaxed structure and formation energy", "method": {"name": "r²SCAN+rVV10", "program": "dft"}, "notes": ["A learned potential took the relaxation's first steps, and DFT finished it. No distortion of lower symmetry was looked for, except any that an order of spins or orbitals brings, so the crystal may be unstable against one.", "The hull is built from a list of measured and predicted phases of these elements, in the same method. Most of those were relaxed by a learned potential and then loosely by DFT, which in a few left the potential's cell as it was.", "In our tests the cohesive energies of 22 transition metals missed by 0.4 eV per atom on average, and a compound carries its elements' errors in proportion.", "A label such as Cs1 counts that element's sites, in the structure's order.", "The formation energy is relative to bcc Cs, bcc Na, fcc Ag and black P (measured enthalpies usually start from red P or else from white P, which lies higher).", "Our list of phases has no other structure of this formula, so none was compared.", "The gap in r²SCAN+rVV10 is typically 20 to 30% too narrow, by our tests."], "values": {"formation_energy_eV_per_atom": -0.381, "energy_above_hull_meV_per_atom": 54, "cohesive_energy_eV_per_atom": 2.49, "band_gap_eV": 1.13, "gap_is_direct": false, "least_direct_gap_eV": 1.19, "density_g_per_cm3": 4.52, "volume_Å3_per_atom": 32.09, "magnetic_order": "none", "dimensions_of_bonding": 3, "is_polar": true, "nearest_neighbours_Å": {"Ag–P": 2.42, "Na–P": 3.04, "Cs–P": 3.47, "Cs–Na": 3.63}, "neighbours": {"Cs1": "4 P (1 at 3.49, 1 at 3.63 and 2 at 3.98 Å), 3 Cs (1 at 3.61 and 2 at 3.84 Å) and 2 Ag at 3.82 Å", "Cs2": "4 P (1 at 3.47, 2 at 3.49 and 1 at 3.77 Å), 3 Cs (1 at 3.61 and 2 at 3.78 Å) and 2 Na at 3.66 Å", "Cs3": "2 Na at 3.63 and 3.98 Å, 4 P (2 at 3.67, 1 at 3.78 and 1 at 3.85 Å), 4 Ag (2 at 3.72 and 2 at 4.01 Å) and 4 Cs (2 at 3.78 and 2 at 3.84 Å)", "Na": "3 P (1 at 3.04 and 2 at 3.41 Å), 2 Ag at 3.23 Å and 6 Cs at 3.63 to 4.09 Å", "Ag": "2 P at 2.42 and 2.46 Å (174° apart), 2 Ag at 2.93 and 3.04 Å, 1 Na at 3.23 Å and 6 Cs at 3.72 to 4.01 Å", "P1": "2 Ag at 2.46 Å (73° apart), 2 Na at 3.41 Å and 6 Cs at 3.47 to 3.77 Å", "P2": "2 Ag at 2.42 Å (78° apart), 1 Na at 3.04 Å and 6 Cs at 3.49 to 3.98 Å"}, "lowest_mixture_of_other_formulas": [{"formula": "Cs2AgP", "space_group": "Cmcm", "share_of_atoms": 0.5, "formation_energy_eV_per_atom": -0.44, "structure_is_by_analogy": true}, {"formula": "Cs3Ag3P2", "space_group": "R-3m", "share_of_atoms": 0.333, "formation_energy_eV_per_atom": -0.413, "structure_is_from": "OQMD"}, {"formula": "Na3P", "space_group": "P6_3/mmc", "share_of_atoms": 0.167, "formation_energy_eV_per_atom": -0.464, "structure_is_from": "the Materials Project"}], "energy_above_that_mixture_meV_per_atom": 54}, "structure": {"cell": {"a": 6.539, "b": 5.967, "c": 6.761, "beta": 103.32}, "sites": [["Cs", "1a", 0, 0, 0], ["Cs", "1a", 0.3371, 0, 0.646], ["Cs", "1b", 0.6206, 0.5, 0.9242], ["Na", "1b", 0.3452, 0.5, 0.3338], ["Ag", "2c", 0.7935, 0.2456, 0.4381], ["P", "1a", 0.5398, 0, 0.2143], ["P", "1b", 0.056, 0.5, 0.6267]], "relaxed_in": "r²SCAN+rVV10", "before_relaxation": {"source": "a calculated one from the Open Quantum Materials Database", "space_group": "Pm", "cell": {"a": 6.566, "b": 6.148, "c": 6.847, "beta": 103.33}, "sites": [["Cs", "1a", 0, 0, 0], ["Cs", "1a", 0.326, 0, 0.6332], ["Cs", "1b", 0.6093, 0.5, 0.9225], ["Na", "1b", 0.3353, 0.5, 0.3382], ["Ag", "2c", 0.7874, 0.2469, 0.4312], ["P", "1a", 0.5384, 0, 0.2105], ["P", "1b", 0.0477, 0.5, 0.6194]]}}, "notes_on_the_results": {"notes": ["Through its 3 P, Na shares corners with 2 Na (Na–P–Na 122°). That count leaves out Cs and Ag.", "No moments survive from a start with parallel spins.", "The band gap is indirect, from a point near k = (0, 0.13, 0) to Γ. At their nearest, the two edges' k-points lie 0.14 Å⁻¹ apart. The least direct gap lies at Γ. Here k is in the reciprocal axes of the conventional cell."], "on_the_method": {"known_error": "On compounds with a large volume per atom in our tests, it missed measured formation enthalpies by 0.06 eV per atom and volumes by 1.7% on average. Its competing phases and elements may have used any of our builds. Put on one zero, their energies agreed within 0.13 meV per atom in nine of ten, but about one magnetic run in fifty ended in another state."}}, "run_times": {"relaxation_and_ground_state": ["The learned potential PET-MAD, first guess at the structure, which DFT may not use (8 atoms): 11 s on 4 vCPUs (Intel Xeon).", "r²SCAN+rVV10 single point, 2 runs (8 atoms): 24 s (36 k-points, spin-polarised) and 25 s (160 k-points) on 4 vCPUs (Intel Xeon).", "r²SCAN+rVV10 relaxation (8 atoms, 36 k-points, 7 steps): 39 s on 4 vCPUs (Intel Xeon).", "r²SCAN+rVV10 single point with band energies (8 atoms, 36 k-points, bands at 100 k-points): 12 s on 16 vCPUs (Intel Xeon).", "r²SCAN+rVV10 single point with band energies, 2 runs (8 atoms, 36 k-points): 9 s (bands at 9 k-points) and 11 s (bands at 14 k-points) on 4 vCPUs (Intel Xeon).", "Together these used 11 vCPU-minutes."]}}